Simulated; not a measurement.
{"formula": "PrOBr", "space_group": "P4/nmm", "property": "point defect", "of": {"defect": "O on Br's site"}, "method": {"name": "HSE06 supercell at one k-point, with the atoms held where r²SCAN+rVV10 left them after a search in PBEsol, and corrected for its size", "program": "VASP 6.6.1, with our DFT code for the band gap and the permittivities, and pydefect 0.10.1 for the correction"}, "notes": ["Charges from +1 to −1 were calculated, in a supercell of 48 atoms whose images lie 11.0 Å apart. There, at one mean-value k-point, away from Γ, VASP relaxed ten defect structures with PBEsol, and then, with r²SCAN+rVV10, the best at each charge that the defect held. A relaxation stops, often at its first step in the second functional, once it is predicted to gain under 4 meV more in the first or 8 meV in the second, and that gain is counted. One that runs out of steps may have up to 50 meV left. The size correction (after Kumagai and Oba) uses a static permittivity of 10.6 to 13.8 by axis.", "A real Pr ion may take a hole itself, and turn tetravalent, so a state or level that has holes on other atoms may not be real.", "Only the nearest neighbours are listed, so longer bonds may be left out.", "The remaining notes are on the crystal's structure and ground state.", "Pr is calculated as trivalent, with its 4f electrons held in the core, so their moment and levels are left out. Its PAW file is pslibrary's, regenerated with an added f projector that was set by agreement with VASP.", "Pr's filled 4f level can really lie above the anions' bands, and narrow the gap greatly.", "The gap in r²SCAN+rVV10 is usually too narrow, unless a real 4f level lies inside it."], "caution": "Some of these results are doubtful; see the notes after them.", "structure": {"origin_choice": 2, "cell": {"a": 4.107, "c": 7.364}, "sites": [["Pr", "2c", 0.25, 0.25, 0.1613], ["O", "2a", 0.75, 0.25, 0], ["Br", "2c", 0.25, 0.25, 0.636]], "relaxed_in": "r²SCAN+rVV10", "starting_structure": "a measured one from the Crystallography Open Database"}, "values": {"host_band_gap_eV": 5.53, "stable_charges": [1, 0, -1], "transition_levels": [{"charges": "+1/0", "above_valence_band_eV": 1.67, "below_conduction_band_eV": 3.86}, {"charges": "0/-1", "above_valence_band_eV": 2.08, "below_conduction_band_eV": 3.45}]}, "ground_state": {"method": "r²SCAN+rVV10", "program": "our DFT code", "energy_above_hull_meV_per_atom": 0, "magnetic_order_without_4f_moments": "none"}, "notes_on_the_results": {"notes": ["VASP then ran HSE06 on three of the defect's structures and on the perfect cell, with the atoms held. Those are the states that were stable in r²SCAN or might become so, and the hybrid hasn't tested any other charge. The valence-band top is the perfect cell's highest level, moved by r²SCAN's step from its k-point to the true top, and the gap of 5.5 eV is HSE06's by our DFT code. The 4f electrons of Pr are held in the core, so any band edge, level or trapping that they would bring is left out.", "As the Fermi level rises through the gap, the defect's charge goes from +1 to 0, then −1. (+1/0) lies 1.67 eV above the valence-band top and 3.86 eV below the conduction-band bottom. (0/−1) lies 2.08 eV above the valence-band top and 3.45 eV below the conduction-band bottom.", "Counting from the valence-band top, the study from r²SCAN+rVV10's energies, in the same gap, has (+1/0) at 1.43 eV; (0/−1) at 2.08 eV.", "At a charge of −1, it has 5 Pr at 2.36 to 3.32 Å and 4 O at 2.58 to 3.11 Å, where Br had 6 Pr at 3.27 to 3.87 Å, 4 O at 3.38 Å and 4 Br at 3.53 Å (of which 1 Pr is now 4.57 Å away and 4 Br are now 3.81 to 4.25 Å away), and lies 1.1 Å off the site. At a charge of 0, with one unpaired electron and 86% of the atoms' spin on one O, it has 4 O at 2.54 to 3.27 Å, 5 Pr at 2.59 to 3.39 Å and 2 Br at 3.58 Å, where Br had 6 Pr at 3.27 to 3.87 Å, 4 O at 3.38 Å and 4 Br at 3.53 Å (of which 1 Pr is now 4.25 Å away and 2 Br are now 4.08 Å away), and lies 0.8 Å off the site. At a charge of +1, it has 4 O at 1.51 to 3.36 Å and 3 Pr at 2.42 to 2.67 Å, where Br had 6 Pr at 3.27 to 3.87 Å, 4 O at 3.38 Å and 4 Br at 3.53 Å (of which 3 Pr are now 3.81 to 4.98 Å away and 4 Br are now 3.88 to 4.81 Å away), and lies 1.7 Å off the site.", "At a charge of +1, HSE06 leaves a force of 0.9 eV/Å, net of any in the perfect cell, on an atom, so that state might gain up to some tenths of an eV by relaxing.", "HSE06 often makes so wide a gap too narrow, by a few tenths of an eV or, in the widest, by over 2 eV, so levels may lie further from one edge or both than is given, and one just inside the true gap may be missed."], "on_the_method": {"known_error": "This sort of defect wasn't checked systematically, but donors' levels deeper than 0.1 eV were 0.3 eV from measured ones on average, and anion vacancies' 0.5 eV."}}, "run_times": {"this_property": ["Our DFT code, r²SCAN single point, 2 runs (6 atoms): 6 s (64 k-points) and 9 s (294 k-points) on 4 vCPUs (AMD EPYC).", "Our DFT code, r²SCAN single point with band energies, 3 runs (6 atoms): from 5 s (144 k-points, bands at 4 k-points) to 8 s (64 k-points, bands at 66 k-points) on 4 vCPUs (AMD EPYC), summing to 20 s.", "Our DFT code, HSE06 single point with band energies (6 atoms, 75 k-points, bands at 3 k-points): 34 s on 16 vCPUs (AMD EPYC).", "Our DFT code, r²SCAN DFPT Γ-point phonons, permittivity and Born charges with their ground state (6 atoms, 64 k-points, 64-point k-mesh for the field's response in a reduced basis, 288-point k-mesh for the sum of the electric susceptibility): 91 s on 4 vCPUs (AMD EPYC).", "pydefect, finite-size charge corrections, 11 runs: 2 to 4 s each on 4 vCPUs (AMD EPYC), summing to 31 s.", "Its runs, timed or not, include those on the perfect crystal, and the semilocal search for the defect's structures."]}}